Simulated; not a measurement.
{"formula": "Ag2InSn2", "space_group": "P-1", "property": "Mössbauer parameters", "of": {"nucleus": "119Sn"}, "method": {"name": "r²SCAN", "program": "dft", "known_error": "In our tests its isomer shifts missed 27 measured ones by 0.12 mm/s on average, and its splittings were typically a quarter off, and too large for tin(II)."}, "notes": ["The parameters are for atoms at rest. Velocities are for the γ ray of 23.87 keV. The splitting has the sign of eQVzz, for the excited level's tabulated quadrupole moment Q of −132 mb (Stone, IAEA, INDC(NDS)-0833, 2021). A site's number counts its element's sites in the structure's order.", "The isomer shift is against CaSnO₃ or SnO₂, from the density at the nucleus by a straight line that is fitted to the measured shifts of 27 sites. How well it ranks similar crystals hasn't been tested.", "Spin–orbit coupling is left out, which can move the gradients at and beside In and Sn. In our tests it moved some heavy elements' by next to nothing, and Bi's in Bi₂Se₃ by over half.", "Where the asymmetry is near 1, the signs and Vzz's axis say little.", "The remaining notes are on the crystal's structure and ground state.", "r²SCAN puts grey tin, the reference for Sn, about 0.1 eV per atom too far below white tin, the metal (against the real difference in Mehl et al., arXiv:2010.07168). So a metal's formation energy can be about 0.1 eV too high for each Sn atom, as our fit to measured intermetallics also finds, with a wide scatter. That changes its energy above the hull only where elemental Sn is a competing phase."], "values": {"sites": {"Sn1": {"isomer_shift_mm_per_s": 2.46, "quadrupole_splitting_mm_per_s": -0.2, "Vzz_1e21_V_per_m2": 2.18, "asymmetry": 0.9, "Vzz_axis": "at 85° to its shortest bond (to Ag)"}, "Sn2": {"isomer_shift_mm_per_s": 2.56, "quadrupole_splitting_mm_per_s": 0.51, "Vzz_1e21_V_per_m2": -5.56, "asymmetry": 0.78, "Vzz_axis": "at 36° to its shortest bond (to Ag)"}}, "mean_isomer_shift_mm_per_s": 2.51}, "structure": {"cell": {"a": 4.966, "b": 7.447, "c": 7.718, "alpha": 66.83, "beta": 67.31, "gamma": 70.2}, "sites": [["Ag", "2i", 0.2458, 0.4176, 0.0756], ["Ag", "2i", 0.25, 0.0063, 0.3136], ["In", "2i", 0.3413, 0.7906, 0.6892], ["Sn", "2i", 0.171, 0.1687, 0.8986], ["Sn", "2i", 0.2474, 0.605, 0.3541]], "relaxed_in": "r²SCAN", "starting_structure": "a calculated one from the Alexandria database"}, "ground_state": {"method": "r²SCAN", "program": "dft", "energy_above_hull_meV_per_atom": 127, "magnetic_order": "none"}, "notes_on_the_results": {"notes": ["At Sn1, a coarser mesh of k-points changes the quadrupole splitting by 0.02 mm/s.", "By Löwdin's projections, Sn1's valence shell holds 1.59 s and 2.65 p electrons, of which the p orbital along the axis of Vzz holds 0.84 electrons, and the two across it 0.91 each on average; Sn2's valence shell holds 1.58 s and 2.56 p electrons, of which the p orbital along the axis of Vzz holds 0.88 electrons, and the two across it 0.84 each on average. These counts move charge from anions to cations, so they compare only between sites with like neighbours, and to about 0.03 electron. In our tests an imbalance of under 0.2 electron followed the gradient poorly. In a few test crystals an s electron was worth about +3.6 mm/s of shift, and a p electron −0.4."]}, "run_times": {"this_property": ["r²SCAN single point with electric field gradients, 2 runs (10 atoms): 48 s (792 k-points) and 85 s (1,870 k-points) on 16 vCPUs (Intel Xeon).", "r²SCAN single point (10 atoms, 420 k-points): 32 s on 16 vCPUs (Intel Xeon).", "Together these used 44 vCPU-minutes."]}}